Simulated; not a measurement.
{"formula": "LiYPtGe2", "space_group": "I-4m2", "property": "optical response and colour of a metal", "method": {"name": "r²SCAN", "program": "dft", "known_error": "In our tests on 21 metals, its reflectance near 633 nm missed the measured one by 4 percentage points in the median, but by 19 to 28 in copper, TiN and AuAl₂, and in an earlier test by 38 in VN."}, "notes": ["The spectrum is that of independent particles, without local fields or spin–orbit coupling. The free electrons' damping isn't calculated, but taken as 0.1 eV. The transitions between bands are smeared by 0.1 eV, and their lifetimes, which would smooth peaks and dips, are left out.", "A reflectance is a flat surface's at normal incidence, and the colour is that of its mirror reflection in daylight. They and ε are means over polarisations. The film is free-standing and has that mean ε, and the sunlight is AM1.5G. The sphere is far smaller than the wavelength, and a value for a range is a mean over photon energy. The dip is the lowest clear local minimum from 390 to 750 nm, and its place is only rough.", "The lowest plasmon is taken as the first energy at which ε₁ rises through zero with an ε₂ under 2, or under 5 if that zero is sharp. The strongest peak of energy loss can lie far higher. Over 8 eV ε₁ often grazes zero, so the plasmon can be many eV wide, and another zero could have counted. Its energy hasn't been tested against measurement."], "structure": {"cell": {"a": 4.057, "c": 10.725}, "sites": [["Li", "2a", 0, 0, 0], ["Y", "2c", 0, 0.5, 0.25], ["Pt", "2b", 0, 0, 0.5], ["Ge", "4f", 0, 0.5, 0.6363]], "relaxed_in": "r²SCAN", "starting_structure": "a calculated one from the Alexandria database"}, "values": {"unscreened_plasma_energy_of_free_electrons_eV": 4.41, "least_unscreened_plasma_energy_over_polarisations_eV": 4.36, "polarisation_of_plasmon_and_onset": "none, as they are those of the mean ε", "lowest_plasmon_eV": 15.9, "interband_onset_eV": null, "reflectance_percent": {"450 nm": 44, "550 nm": 47, "633 nm": 42, "650 nm": 44}, "permittivity_at_633_nm": {"ε1": 3.3, "ε2": 13}, "dip_in_reflectance": {"wavelength_nm": 630, "reflectance_percent": 42}, "interband_ε2": {"0.5 eV": 17, "0.75 eV": 34, "1 eV": 39, "1.25 eV": 22, "1.5 eV": 14, "2 eV": 14, "3 eV": 11, "5 eV": 8.3}, "colour_CIELAB": {"L*": 74, "a*": -4, "b*": 2, "C*": 4}, "sunlight_absorbed_by_an_opaque_piece_percent": 46, "daylight_through_a_10_nm_film_percent": 28, "width_of_hyperbolic_range_eV": 0.0, "absorption_of_a_small_sphere_in_water_um2_per_um3": {"400 to 700 nm": 18, "700 to 1350 nm": 7.1}, "mean_interband_ε2_from_800_to_2500_nm": 27}, "ground_state": {"method": "r²SCAN", "program": "dft", "energy_above_hull_meV_per_atom": 0, "magnetic_order": "none"}, "notes_on_the_results": {"notes": ["The free electrons' plasma energy is 4.41 eV (4.4 across c and 4.5 along c). The mean ε₁ first rises through zero at 0.74 eV, but with an ε₂ of 38 that is too damped to count as a plasmon. The lowest zero that is sharp, or has little loss, is the plasmon at 15.90 eV.", "Up to 8 eV, the mean ε₂ of the transitions between bands has a local peak of 39 at 0.9 eV. It is already over 1 at 0.3 eV, the lowest energy that is looked at, so no onset is given. A clear window, in which it stays under 1 just above the plasmon, is looked for only where the plasmon lies under 5 eV.", "At 633 nm, depending on the polarisation, it reflects 40% across c and 47% along c, a contrast of 6 points by the unrounded values.", "Between 0.5 and 5 eV, a small sphere of it in water absorbs with its most prominent peak at 1.88 eV, where its cross-section for each volume is 14 μm² per μm³ and ε is 0.00 + 11i for the polarisation that absorbs most. By 5 eV that cross-section has risen further, to 56. The sphere's plasmon needs ε₁ near −3.5 and a small ε₂.", "From 2.22 eV to 3.94 eV, ε₁ is negative for one polarisation and positive for another, and that is the widest of several such stretches. But to count as hyperbolic it has to be larger in size than ε₂ in both, and no such range is 0.05 eV wide. Within that stretch it comes nearest at 2.71 eV, where ε is 2.1 + 11i across c and −2.7 + 14i along c."]}, "run_times": {"this_property": ["r²SCAN single point with independent-particle optics (5 atoms, 800 k-points, 400-point k-mesh for the optics, 68 bands, k·p interpolation between the k-points): 62 s on 4 vCPUs (Intel Xeon)."]}}